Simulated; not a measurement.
{"formula": "C6H2N2S2", "space_group": "P-1", "property": "band gap under pressure", "method": {"name": "r²SCAN+rVV10, from cells of slightly less and more volume with the shape and atoms relaxed, at 0 K", "program": "dft", "known_error": "In our tests of r²SCAN on nine mostly stiff crystals without moments, the gap's dE/d ln V was on average 1.0 eV from the measured one and its dE/dP 7 meV per GPa, though a soft crystal's error per GPa can be many times that."}, "notes": ["Its molecules, chains or layers are only weakly bound to one another, so the modulus, and any slope per GPa, is rough.", "The remaining notes are on the crystal's structure and ground state.", "In a crystal of molecules, the gap in r²SCAN+rVV10 was typically 35 to 45% narrower than by G₀W₀ in our tests."], "structure": {"cell": {"a": 5.559, "b": 8.027, "c": 8.646, "alpha": 109.85, "beta": 104.28, "gamma": 107.03}, "sites": [["C", "2i", -0.0036, -0.0039, 0.2516], ["C", "2i", 0.0441, 0.2619, 0.1686], ["C", "2i", 0.1593, 0.1722, 0.2608], ["C", "2i", 0.1816, 0.3115, 0.7082], ["C", "2i", 0.4033, 0.3065, 0.8085], ["C", "2i", 0.441, 0.2622, 0.3621], ["H", "2i", 0.1761, 0.4211, 0.663], ["H", "2i", 0.3877, 0.5893, 0.1406], ["N", "2i", 0.0549, 0.6697, 0.9129], ["N", "2i", 0.3267, 0.6664, 0.5525], ["S", "2i", 0.1277, 0.8748, 0.3535], ["S", "2i", 0.3503, 0.114, 0.8625]], "relaxed_in": "r²SCAN+rVV10", "starting_structure": "a measured one from the Crystallography Open Database"}, "values": {"gap_slope_with_pressure_meV_per_GPa": -112, "gap_slope_with_log_volume_eV": 1.52, "least_direct_gap_slope_with_log_volume_eV": 1.48, "hydrostatic_bulk_modulus_GPa": 13.5}, "ground_state": {"method": "r²SCAN+rVV10", "program": "dft", "energy_above_hull_meV_per_atom": 402, "band_gap_eV": 2.27, "magnetic_order": "none"}, "notes_on_the_results": {"notes": ["With 2% less and more volume (steps of 0.02 in ln V), and the shape and atoms relaxed, the pressure changes by +0.29 and −0.25 GPa, which is a bulk modulus of 13.5 GPa. Each 1% of volume changes a by 0.34%, b by 0.21% and c by 0.44%, and the angles too.", "The r²SCAN+rVV10 gap changes by −31 meV when squeezed and by +30 meV when stretched, so dE/d ln V is 1.52 eV and dE/dP is −112.2 meV per GPa.", "The least direct gap changes by −30 meV when squeezed and by +29 meV when stretched, so its dE/d ln V is 1.48 eV and its dE/dP is −109.6 meV per GPa.", "The remaining notes are on the crystal's structure and ground state.", "Its volume ends 6% smaller than in the measured structure from which it began. The calculation leaves out thermal and zero-point expansion."]}, "run_times": {"this_property": ["r²SCAN+rVV10 relaxation in a fixed cell, 11 runs (24 atoms, 140 k-points): from 14 s (1 step) to 61 s (7 steps) on 16 vCPUs, summing to 6.6 min.", "r²SCAN+rVV10 single point with band energies, 3 runs (24 atoms, 36 k-points, bands at 85 k-points): 9 to 15 s each on 16 vCPUs (Intel Xeon), summing to 38 s.", "Together these used 1.9 vCPU-hours."]}}